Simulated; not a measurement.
{"series": "A molecule breaks one of a surface atom's bonds (the etchant: HF; the proton's relay: HF; the surface: amorphous SiO₂ with 1.4 free OH per nm²; the site: 1; the bond: to *O (a back bond); the atom's bonds to the solid: 3)", "what_changes": "the atom's end groups", "about": "These values are gathered from the members' own records, and the series may have further members that aren't given here. A pair of members is compared in the methods that have both. The methods disagree on it if two put it in opposite orders, each by more than any stated margin, and it's otherwise too close to tell if one is within that margin. Signs are counted likewise. A percentage is null where the mean size is within the margin. Agreement between methods doesn't show that they're right.", "quantities": [{"quantity": "the barrier from the lowest earlier minimum on the surface to the saddle, in eV", "methods_and_checks": ["Plane-wave PAW DFT on slabs in VASP 6.6.1, with no zero-point terms. A learned potential proposed the structures, r²SCAN+rVV10 converged them, and any other method is a single point on those. Where 17 saddles from the same search were set against experiments, mostly for small molecules on silicon and metals, r²SCAN+rVV10's energy from the gas was off by 0.38 eV on average (70% of their mean size), and too low in 16. Against seven measured activation energies of eliminations from silanes, halodisilanes and germanes in the gas, r²SCAN+rVV10 with zero-point terms was off by 0.18 eV on average (8%), and missed our mark on the changes between like reactions (0.28 eV off, or about 100% of their mean size). On those molecules ωB97M-V (7%) and CCSD(T) (5%) met our marks. The highest step of one atom's removal didn't predict the measured activation energies of eight whole etches of Si and SiO₂, and missed our mark. Three of those, all by halogens or their atoms, had a stage for which no path to a stable product was found, and the other five were off by 0.8 eV on average (about 80%). These checks, and any counts of repeated searches, are from calculations in our DFT code, another code. The quickest 26 of 28 steps that were searched afresh in both codes had the same sort of outcome, though in one a search found only a part of the path. Their r²SCAN+rVV10 barriers and other energies differed by a mean 0.018 eV (under 2%), and by at most 0.05 eV but for two reaction energies (0.13 and 0.28 eV), whose searches probably found different products. The other 2 weren't compared. RPBE has no dispersion term, so can put a state that dispersion binds, as it does a large adsorbed molecule, far too high. The methods' agreement is therefore also counted without it. A value “on a cluster” is a hybrid's on the slab, corrected to the named method on a cluster that is cut from it, and so isn't independent of that hybrid's."], "members": [{"member": "(OH)", "note": "Its own record lists a doubt. It counts from an adsorbed form off the path, and 0.56 eV of it in r²SCAN+rVV10 is only the rise from there to the path's start. Its adsorbed state has a molecule bonded to another atom than the reacting one, and a rise from there includes any release of that. ", "r²SCAN+rVV10": 1.04, "HSE06-D3(BJ)": 1.05, "rev-vdW-DF2": 0.99, "RPBE": 0.91, "ωB97M-V on a cluster": 1.17}, {"member": "F", "note": "Its own record lists a doubt. Its adsorbed state has a molecule bonded to another atom than the reacting one, and a rise from there includes any release of that. ", "r²SCAN+rVV10": 0.94, "HSE06-D3(BJ)": 1.03, "rev-vdW-DF2": 0.93, "RPBE": 1.13, "ωB97M-V on a cluster": 1.1}], "agreement": {"margin": 0.03, "all methods but RPBE and ωB97M-V on a cluster": {"on_each_member's_sign": {"agree": 2, "disagree": 0}, "on_each_pair's_order": {"agree": 0, "disagree": 0, "too_close_to_tell": 1}}, "all methods": {"on_each_member's_sign": {"agree": 2, "disagree": 0}, "on_each_pair's_order": {"agree": 0, "disagree": 1}}, "HSE06-D3(BJ) against r²SCAN+rVV10": {"on_each_member's_sign": {"agree": 2, "disagree": 0}, "on_each_pair's_order": {"agree": 0, "disagree": 0, "too_close_to_tell": 1}, "mean_difference": 0.05, "mean_absolute_difference_as_percent_of_the_mean_size": 5.1, "mean_absolute_difference_in_changes_between_members_as_percent_of_their_mean_size": 80.0}, "rev-vdW-DF2 against r²SCAN+rVV10": {"on_each_member's_sign": {"agree": 2, "disagree": 0}, "on_each_pair's_order": {"agree": 1, "disagree": 0}, "mean_difference": -0.03, "mean_absolute_difference_as_percent_of_the_mean_size": 3.0, "mean_absolute_difference_in_changes_between_members_as_percent_of_their_mean_size": 40.0}, "RPBE against r²SCAN+rVV10": {"on_each_member's_sign": {"agree": 2, "disagree": 0}, "on_each_pair's_order": {"agree": 0, "disagree": 1}, "mean_difference": 0.03, "mean_absolute_difference_as_percent_of_the_mean_size": 16.2, "mean_absolute_difference_in_changes_between_members_as_percent_of_their_mean_size": 320.0}, "ωB97M-V on a cluster against r²SCAN+rVV10": {"on_each_member's_sign": {"agree": 2, "disagree": 0}, "on_each_pair's_order": {"agree": 1, "disagree": 0}, "mean_difference": 0.145, "mean_absolute_difference_as_percent_of_the_mean_size": 14.6, "mean_absolute_difference_in_changes_between_members_as_percent_of_their_mean_size": 30.0}}}, {"quantity": "the largest rise on the whole way from the reactants to the products, any desorption included, in eV", "methods_and_checks": ["Plane-wave PAW DFT on slabs in VASP 6.6.1, with no zero-point terms. A learned potential proposed the structures, r²SCAN+rVV10 converged them, and any other method is a single point on those. Where 17 saddles from the same search were set against experiments, mostly for small molecules on silicon and metals, r²SCAN+rVV10's energy from the gas was off by 0.38 eV on average (70% of their mean size), and too low in 16. Against seven measured activation energies of eliminations from silanes, halodisilanes and germanes in the gas, r²SCAN+rVV10 with zero-point terms was off by 0.18 eV on average (8%), and missed our mark on the changes between like reactions (0.28 eV off, or about 100% of their mean size). On those molecules ωB97M-V (7%) and CCSD(T) (5%) met our marks. The highest step of one atom's removal didn't predict the measured activation energies of eight whole etches of Si and SiO₂, and missed our mark. Three of those, all by halogens or their atoms, had a stage for which no path to a stable product was found, and the other five were off by 0.8 eV on average (about 80%). These checks, and any counts of repeated searches, are from calculations in our DFT code, another code. The quickest 26 of 28 steps that were searched afresh in both codes had the same sort of outcome, though in one a search found only a part of the path. Their r²SCAN+rVV10 barriers and other energies differed by a mean 0.018 eV (under 2%), and by at most 0.05 eV but for two reaction energies (0.13 and 0.28 eV), whose searches probably found different products. The other 2 weren't compared. RPBE has no dispersion term, so can put a state that dispersion binds, as it does a large adsorbed molecule, far too high. The methods' agreement is therefore also counted without it. A value “on a cluster” is a hybrid's on the slab, corrected to the named method on a cluster that is cut from it, and so isn't independent of that hybrid's."], "members": [{"member": "(OH)", "note": "Its own record lists a doubt. It counts from an adsorbed form off the path, and 0.56 eV of it in r²SCAN+rVV10 is only the rise from there to the path's start. Its adsorbed state has a molecule bonded to another atom than the reacting one, and a rise from there includes any release of that. ", "r²SCAN+rVV10": 1.04, "HSE06-D3(BJ)": 1.05, "rev-vdW-DF2": 0.99, "RPBE": 0.91, "ωB97M-V on a cluster": 1.17}, {"member": "F", "note": "Its own record lists a doubt. Its adsorbed state has a molecule bonded to another atom than the reacting one, and a rise from there includes any release of that. ", "r²SCAN+rVV10": 0.94, "HSE06-D3(BJ)": 1.03, "rev-vdW-DF2": 0.93, "RPBE": 1.13, "ωB97M-V on a cluster": 1.1}], "agreement": {"margin": 0.03, "all methods but RPBE and ωB97M-V on a cluster": {"on_each_member's_sign": {"agree": 2, "disagree": 0}, "on_each_pair's_order": {"agree": 0, "disagree": 0, "too_close_to_tell": 1}}, "all methods": {"on_each_member's_sign": {"agree": 2, "disagree": 0}, "on_each_pair's_order": {"agree": 0, "disagree": 1}}, "HSE06-D3(BJ) against r²SCAN+rVV10": {"on_each_member's_sign": {"agree": 2, "disagree": 0}, "on_each_pair's_order": {"agree": 0, "disagree": 0, "too_close_to_tell": 1}, "mean_difference": 0.05, "mean_absolute_difference_as_percent_of_the_mean_size": 5.1, "mean_absolute_difference_in_changes_between_members_as_percent_of_their_mean_size": 80.0}, "rev-vdW-DF2 against r²SCAN+rVV10": {"on_each_member's_sign": {"agree": 2, "disagree": 0}, "on_each_pair's_order": {"agree": 1, "disagree": 0}, "mean_difference": -0.03, "mean_absolute_difference_as_percent_of_the_mean_size": 3.0, "mean_absolute_difference_in_changes_between_members_as_percent_of_their_mean_size": 40.0}, "RPBE against r²SCAN+rVV10": {"on_each_member's_sign": {"agree": 2, "disagree": 0}, "on_each_pair's_order": {"agree": 0, "disagree": 1}, "mean_difference": 0.03, "mean_absolute_difference_as_percent_of_the_mean_size": 16.2, "mean_absolute_difference_in_changes_between_members_as_percent_of_their_mean_size": 320.0}, "ωB97M-V on a cluster against r²SCAN+rVV10": {"on_each_member's_sign": {"agree": 2, "disagree": 0}, "on_each_pair's_order": {"agree": 1, "disagree": 0}, "mean_difference": 0.145, "mean_absolute_difference_as_percent_of_the_mean_size": 14.6, "mean_absolute_difference_in_changes_between_members_as_percent_of_their_mean_size": 30.0}}}, {"quantity": "the saddle's energy from the gas, in eV", "methods_and_checks": ["Plane-wave PAW DFT on slabs in VASP 6.6.1, with no zero-point terms. A learned potential proposed the structures, r²SCAN+rVV10 converged them, and any other method is a single point on those. Where 17 saddles from the same search were set against experiments, mostly for small molecules on silicon and metals, r²SCAN+rVV10's energy from the gas was off by 0.38 eV on average (70% of their mean size), and too low in 16. Against seven measured activation energies of eliminations from silanes, halodisilanes and germanes in the gas, r²SCAN+rVV10 with zero-point terms was off by 0.18 eV on average (8%), and missed our mark on the changes between like reactions (0.28 eV off, or about 100% of their mean size). On those molecules ωB97M-V (7%) and CCSD(T) (5%) met our marks. The highest step of one atom's removal didn't predict the measured activation energies of eight whole etches of Si and SiO₂, and missed our mark. Three of those, all by halogens or their atoms, had a stage for which no path to a stable product was found, and the other five were off by 0.8 eV on average (about 80%). These checks, and any counts of repeated searches, are from calculations in our DFT code, another code. The quickest 26 of 28 steps that were searched afresh in both codes had the same sort of outcome, though in one a search found only a part of the path. Their r²SCAN+rVV10 barriers and other energies differed by a mean 0.018 eV (under 2%), and by at most 0.05 eV but for two reaction energies (0.13 and 0.28 eV), whose searches probably found different products. The other 2 weren't compared. RPBE has no dispersion term, so can put a state that dispersion binds, as it does a large adsorbed molecule, far too high. The methods' agreement is therefore also counted without it. A value “on a cluster” is a hybrid's on the slab, corrected to the named method on a cluster that is cut from it, and so isn't independent of that hybrid's."], "members": [{"member": "(OH)", "note": "Its own record lists a doubt. Its adsorbed state has a molecule bonded to another atom than the reacting one, and a rise from there includes any release of that. ", "r²SCAN+rVV10": -0.42, "HSE06-D3(BJ)": -0.22, "rev-vdW-DF2": -0.32, "RPBE": 0.25, "ωB97M-V on a cluster": -0.18}, {"member": "F", "note": "Its own record lists a doubt. Its adsorbed state has a molecule bonded to another atom than the reacting one, and a rise from there includes any release of that. ", "r²SCAN+rVV10": -0.4, "HSE06-D3(BJ)": -0.09, "rev-vdW-DF2": -0.24, "RPBE": 0.64, "ωB97M-V on a cluster": -0.07}], "agreement": {"margin": 0.03, "all methods but RPBE and ωB97M-V on a cluster": {"on_each_member's_sign": {"agree": 2, "disagree": 0}, "on_each_pair's_order": {"agree": 0, "disagree": 0, "too_close_to_tell": 1}}, "all methods": {"on_each_member's_sign": {"agree": 0, "disagree": 2}, "on_each_pair's_order": {"agree": 0, "disagree": 0, "too_close_to_tell": 1}}, "HSE06-D3(BJ) against r²SCAN+rVV10": {"on_each_member's_sign": {"agree": 2, "disagree": 0}, "on_each_pair's_order": {"agree": 0, "disagree": 0, "too_close_to_tell": 1}, "mean_difference": 0.255, "mean_absolute_difference_as_percent_of_the_mean_size": 62.2, "mean_absolute_difference_in_changes_between_members_as_percent_of_their_mean_size": null}, "rev-vdW-DF2 against r²SCAN+rVV10": {"on_each_member's_sign": {"agree": 2, "disagree": 0}, "on_each_pair's_order": {"agree": 0, "disagree": 0, "too_close_to_tell": 1}, "mean_difference": 0.13, "mean_absolute_difference_as_percent_of_the_mean_size": 31.7, "mean_absolute_difference_in_changes_between_members_as_percent_of_their_mean_size": null}, "RPBE against r²SCAN+rVV10": {"on_each_member's_sign": {"agree": 0, "disagree": 2}, "on_each_pair's_order": {"agree": 0, "disagree": 0, "too_close_to_tell": 1}, "mean_difference": 0.855, "mean_absolute_difference_as_percent_of_the_mean_size": 208.5, "mean_absolute_difference_in_changes_between_members_as_percent_of_their_mean_size": null}, "ωB97M-V on a cluster against r²SCAN+rVV10": {"on_each_member's_sign": {"agree": 2, "disagree": 0}, "on_each_pair's_order": {"agree": 0, "disagree": 0, "too_close_to_tell": 1}, "mean_difference": 0.285, "mean_absolute_difference_as_percent_of_the_mean_size": 69.5, "mean_absolute_difference_in_changes_between_members_as_percent_of_their_mean_size": null}}}, {"quantity": "the adsorption energy, in eV", "methods_and_checks": ["Plane-wave PAW DFT on slabs in VASP 6.6.1, with no zero-point terms. A learned potential proposed the structures, r²SCAN+rVV10 converged them, and any other method is a single point on those. Where 17 saddles from the same search were set against experiments, mostly for small molecules on silicon and metals, r²SCAN+rVV10's energy from the gas was off by 0.38 eV on average (70% of their mean size), and too low in 16. Against seven measured activation energies of eliminations from silanes, halodisilanes and germanes in the gas, r²SCAN+rVV10 with zero-point terms was off by 0.18 eV on average (8%), and missed our mark on the changes between like reactions (0.28 eV off, or about 100% of their mean size). On those molecules ωB97M-V (7%) and CCSD(T) (5%) met our marks. The highest step of one atom's removal didn't predict the measured activation energies of eight whole etches of Si and SiO₂, and missed our mark. Three of those, all by halogens or their atoms, had a stage for which no path to a stable product was found, and the other five were off by 0.8 eV on average (about 80%). These checks, and any counts of repeated searches, are from calculations in our DFT code, another code. The quickest 26 of 28 steps that were searched afresh in both codes had the same sort of outcome, though in one a search found only a part of the path. Their r²SCAN+rVV10 barriers and other energies differed by a mean 0.018 eV (under 2%), and by at most 0.05 eV but for two reaction energies (0.13 and 0.28 eV), whose searches probably found different products. The other 2 weren't compared. RPBE has no dispersion term, so can put a state that dispersion binds, as it does a large adsorbed molecule, far too high. The methods' agreement is therefore also counted without it. A value “on a cluster” is a hybrid's on the slab, corrected to the named method on a cluster that is cut from it, and so isn't independent of that hybrid's."], "members": [{"member": "(OH)", "note": "Its own record lists a doubt. Its adsorbed state has a molecule bonded to another atom than the reacting one, and a rise from there includes any release of that. ", "r²SCAN+rVV10": -1.46, "HSE06-D3(BJ)": -1.27, "rev-vdW-DF2": -1.31, "RPBE": -0.66, "ωB97M-V on a cluster": -1.35}, {"member": "F", "note": "Its own record lists a doubt. Its adsorbed state has a molecule bonded to another atom than the reacting one, and a rise from there includes any release of that. ", "r²SCAN+rVV10": -1.34, "HSE06-D3(BJ)": -1.12, "rev-vdW-DF2": -1.17, "RPBE": -0.5, "ωB97M-V on a cluster": -1.17}], "agreement": {"margin": 0.03, "all methods but RPBE and ωB97M-V on a cluster": {"on_each_member's_sign": {"agree": 2, "disagree": 0}, "on_each_pair's_order": {"agree": 1, "disagree": 0}}, "all methods": {"on_each_member's_sign": {"agree": 2, "disagree": 0}, "on_each_pair's_order": {"agree": 1, "disagree": 0}}, "HSE06-D3(BJ) against r²SCAN+rVV10": {"on_each_member's_sign": {"agree": 2, "disagree": 0}, "on_each_pair's_order": {"agree": 1, "disagree": 0}, "mean_difference": 0.205, "mean_absolute_difference_as_percent_of_the_mean_size": 14.6, "mean_absolute_difference_in_changes_between_members_as_percent_of_their_mean_size": 25.0}, "rev-vdW-DF2 against r²SCAN+rVV10": {"on_each_member's_sign": {"agree": 2, "disagree": 0}, "on_each_pair's_order": {"agree": 1, "disagree": 0}, "mean_difference": 0.16, "mean_absolute_difference_as_percent_of_the_mean_size": 11.4, "mean_absolute_difference_in_changes_between_members_as_percent_of_their_mean_size": 16.7}, "RPBE against r²SCAN+rVV10": {"on_each_member's_sign": {"agree": 2, "disagree": 0}, "on_each_pair's_order": {"agree": 1, "disagree": 0}, "mean_difference": 0.82, "mean_absolute_difference_as_percent_of_the_mean_size": 58.6, "mean_absolute_difference_in_changes_between_members_as_percent_of_their_mean_size": 33.3}, "ωB97M-V on a cluster against r²SCAN+rVV10": {"on_each_member's_sign": {"agree": 2, "disagree": 0}, "on_each_pair's_order": {"agree": 1, "disagree": 0}, "mean_difference": 0.14, "mean_absolute_difference_as_percent_of_the_mean_size": 10.0, "mean_absolute_difference_in_changes_between_members_as_percent_of_their_mean_size": 50.0}}}, {"quantity": "the reaction energy, in eV", "methods_and_checks": ["Plane-wave PAW DFT on slabs in VASP 6.6.1, with no zero-point terms. A learned potential proposed the structures, r²SCAN+rVV10 converged them, and any other method is a single point on those. Where 17 saddles from the same search were set against experiments, mostly for small molecules on silicon and metals, r²SCAN+rVV10's energy from the gas was off by 0.38 eV on average (70% of their mean size), and too low in 16. Against seven measured activation energies of eliminations from silanes, halodisilanes and germanes in the gas, r²SCAN+rVV10 with zero-point terms was off by 0.18 eV on average (8%), and missed our mark on the changes between like reactions (0.28 eV off, or about 100% of their mean size). On those molecules ωB97M-V (7%) and CCSD(T) (5%) met our marks. The highest step of one atom's removal didn't predict the measured activation energies of eight whole etches of Si and SiO₂, and missed our mark. Three of those, all by halogens or their atoms, had a stage for which no path to a stable product was found, and the other five were off by 0.8 eV on average (about 80%). These checks, and any counts of repeated searches, are from calculations in our DFT code, another code. The quickest 26 of 28 steps that were searched afresh in both codes had the same sort of outcome, though in one a search found only a part of the path. Their r²SCAN+rVV10 barriers and other energies differed by a mean 0.018 eV (under 2%), and by at most 0.05 eV but for two reaction energies (0.13 and 0.28 eV), whose searches probably found different products. The other 2 weren't compared. RPBE has no dispersion term, so can put a state that dispersion binds, as it does a large adsorbed molecule, far too high. The methods' agreement is therefore also counted without it. A value “on a cluster” is a hybrid's on the slab, corrected to the named method on a cluster that is cut from it, and so isn't independent of that hybrid's."], "members": [{"member": "(OH)", "note": "Its own record lists a doubt. Its adsorbed state has a molecule bonded to another atom than the reacting one, and a rise from there includes any release of that. ", "r²SCAN+rVV10": -2.1, "HSE06-D3(BJ)": -2.01, "rev-vdW-DF2": -1.74, "RPBE": -1.4, "ωB97M-V on a cluster": -2.01}, {"member": "F", "note": "Its own record lists a doubt. Its adsorbed state has a molecule bonded to another atom than the reacting one, and a rise from there includes any release of that. It's to the lowest product found. The path's own is -1.96 eV in r²SCAN+rVV10.", "r²SCAN+rVV10": -2.01, "HSE06-D3(BJ)": -1.93, "rev-vdW-DF2": -1.69, "RPBE": -1.37}], "agreement": {"margin": 0.03, "all methods but RPBE and ωB97M-V on a cluster": {"on_each_member's_sign": {"agree": 2, "disagree": 0}, "on_each_pair's_order": {"agree": 1, "disagree": 0}}, "all methods": {"on_each_member's_sign": {"agree": 2, "disagree": 0}, "on_each_pair's_order": {"agree": 0, "disagree": 0, "too_close_to_tell": 1}}, "HSE06-D3(BJ) against r²SCAN+rVV10": {"on_each_member's_sign": {"agree": 2, "disagree": 0}, "on_each_pair's_order": {"agree": 1, "disagree": 0}, "mean_difference": 0.085, "mean_absolute_difference_as_percent_of_the_mean_size": 4.1, "mean_absolute_difference_in_changes_between_members_as_percent_of_their_mean_size": 11.1}, "rev-vdW-DF2 against r²SCAN+rVV10": {"on_each_member's_sign": {"agree": 2, "disagree": 0}, "on_each_pair's_order": {"agree": 1, "disagree": 0}, "mean_difference": 0.34, "mean_absolute_difference_as_percent_of_the_mean_size": 16.5, "mean_absolute_difference_in_changes_between_members_as_percent_of_their_mean_size": 44.4}, "RPBE against r²SCAN+rVV10": {"on_each_member's_sign": {"agree": 2, "disagree": 0}, "on_each_pair's_order": {"agree": 0, "disagree": 0, "too_close_to_tell": 1}, "mean_difference": 0.67, "mean_absolute_difference_as_percent_of_the_mean_size": 32.6, "mean_absolute_difference_in_changes_between_members_as_percent_of_their_mean_size": 66.7}}}]}